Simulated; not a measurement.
{"formula": "ScCrPt4Ga2", "space_group": "P4/mmm", "property": "orbital make-up of the electronic states", "method": {"name": "r²SCAN, with Löwdin's projections of the states", "program": "our DFT code", "known_error": "In our tests on 61 crystals, our DFT code and VASP agreed within 0.05 eV on a centre and 1 point on a share nine times in ten, but another choice of orbitals often changes a share by 10 to 60% of itself, and typically moves a centre by 0.1 eV, or by 0.3 for an early metal's d and 0.7 for a metal's p."}, "notes": ["Our DFT code projects the states on free atoms' orbitals, made orthogonal by Löwdin's method, and our own script averages over energy, so counts and shares are approximate.", "A shell's centre is the mean energy of the middle 80% of its filled states, over all its element's atoms, and its marks are the means around their 10% and 90% points. Its count includes its share of the bonds, so a formally empty shell has one too.", "Energies are from the Fermi level, and states are counted down to −12 eV, or −17 for Sc 3d, Cr 3d, Ga 4s and Ga 4p. A shell may have gaps between its marks, so its centre is a mean and needn't be a level. Weight in a distant band can pull a mark far out, and the centre too.", "Densities of states are of both spins, and are converged to about 5%, except beside narrow peaks and in dips. Those at the Fermi level are averaged over about 0.1 eV, so beside a steep edge they take in its tail.", "The rest of the states lies in shells that aren't named, such as most elements' outer s, or in no orbital, as between the atoms. Most metals' empty p shells aren't projected on, so their neighbours' counts and shares take in part of that weight.", "The d shell of Sc is wide enough to take in part of the neighbours' states, so its weight in the filled states and at the Fermi level can be too high.", "These states are calculated without spin–orbit coupling, which would split Pt 5d.", "The remaining notes are on the crystal's structure and ground state.", "r²SCAN puts the magnetic metals Cr, Fe and Co too low in energy beside many of their compounds, so one that has been made can seem unstable, most of all where that element is among its competing phases.", "r²SCAN can give a metal moments that are too large, or that the real one lacks, and can choose the wrong order."], "structure": {"cell": {"a": 4.039, "c": 7.443}, "sites": [["Sc", "1a", 0, 0, 0], ["Cr", "1d", 0.5, 0.5, 0.5], ["Pt", "4i", 0, 0.5, 0.2543], ["Ga", "1b", 0, 0, 0.5], ["Ga", "1c", 0.5, 0.5, 0]], "relaxed_in": "r²SCAN", "starting_structure": "a calculated one from the Open Quantum Materials Database"}, "values": {"filled_shells": {"Sc 3d": {"electrons_per_atom": 1.9, "centre_eV": -3.53, "lower_mark_eV": -6.9, "upper_mark_eV": -0.8}, "Cr 3d": {"electrons_per_atom": 5.0, "centre_eV": -2.04, "lower_mark_eV": -5.3, "upper_mark_eV": -0.5}, "Pt 5d": {"electrons_per_atom": 9.0, "centre_eV": -4.12, "lower_mark_eV": -6.0, "upper_mark_eV": -2.2}, "Ga 4s": {"electrons_per_atom": 1.2, "centre_eV": -7.64, "lower_mark_eV": -9.8, "upper_mark_eV": -2.1}, "Ga 4p": {"electrons_per_atom": 2.4, "centre_eV": -4.39, "lower_mark_eV": -7.3, "upper_mark_eV": -1.0}}, "states_at_the_fermi_level_per_eV_per_atom": 0.13, "mean_states_per_eV_per_atom_in_ranges_from_the_fermi_level": {"−1.5 to 0 eV": 0.48, "−0.3 to 0 eV": 0.16, "0 to 0.3 eV": 0.16, "0 to 1.5 eV": 0.54}, "shares_at_the_fermi_level_percent": {"Pt 5d": 31, "Ga 4p": 23, "Cr 3d": 22, "Sc 3d": 14, "Ga 4s": 1, "the rest": 10}, "states_at_the_fermi_level_per_eV_per_atom_of_its_element": {"Sc 3d": 0.15, "Cr 3d": 0.23, "Pt 5d": 0.081, "Ga 4s": 0.005, "Ga 4p": 0.12}}, "ground_state": {"method": "r²SCAN", "program": "our DFT code", "energy_above_hull_meV_per_atom": 58, "magnetic_order": "antiferromagnetic"}, "notes_on_the_results": {"notes": ["Within 1.5 eV of the Fermi level the density of states, per eV and atom and averaged over about 0.1 eV, is highest (0.90) at +0.65 eV. It stays above half of that from +0.38 to +1.43 eV. Within 1.5 eV of the Fermi level it is lowest (0.13) at the Fermi level."]}, "run_times": {"this_property": ["Our DFT code, r²SCAN single point with density of states (16 atoms, 243 k-points, 1,280-point k-mesh for the density of states, spin-polarised): 46 s on 16 vCPUs (Intel Xeon)."]}}